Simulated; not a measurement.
{"formula": "TiCr2AlC2", "space_group": "P6_3/mmc", "property": "pair of antisites", "of": {"defect": "Cr and Ti on each other's sites", "charge": 0}, "method": {"name": "r²SCAN supercell, relaxed in a fixed cell", "program": "dft", "known_error": "It wasn't checked against measurement; in our tests larger cells changed it by up to 0.52 eV, and may change it by more where the two atoms aren't neighbours or leave their sites."}, "notes": ["Two nearby atoms of unlike elements, from among Al, Cr and Ti, were exchanged in an antiferromagnetic supercell of 192 atoms that repeats every 11.7 Å, and all atoms were relaxed in the fixed cell.", "The remaining notes are on the crystal's structure and ground state.", "r²SCAN can give a metal moments that are too large, or that the real one lacks, and can choose the wrong order."], "caution": "The crystal's structure or ground state is in some doubt; see the notes after the results.", "values": {"energy_to_exchange_two_nearby_atoms_eV": 1.17}, "structure": {"cell": {"a": 2.937, "c": 17.887}, "sites": [["Ti", "2a", 0, 0, 0], ["Cr", "4f", "1/3", "2/3", 0.1316], ["Al", "2b", 0, 0, 0.25], ["C", "4f", "1/3", "2/3", 0.5737]], "relaxed_in": "r²SCAN", "starting_structure": "a calculated one from the Materials Cloud three-dimensional crystals database, as copied in the data set Massive Atomic Diversity"}, "ground_state": {"method": "r²SCAN", "program": "dft", "energy_above_hull_meV_per_atom": 0, "magnetic_order": "antiferromagnetic"}, "notes_on_the_results": {"notes": ["The cheapest pair is Cr–Ti (2.91 Å), whose exchange takes 1.17 eV.", "The mean distance to the atoms that were nearest to each site goes from 1.99 to 2.04 Å with Ti on Cr's site (3 C) and from 2.15 to 2.12 Å with Cr on Ti's site (6 C).", "The exchanged atoms' moments: Cr −1.5 μB, against −1.6 on its own site. Each is counted in a sphere whose size follows the atom's shortest bond, so part of a change can come from that. It has a net moment of 0.48 μB.", "A learned potential (PET-OMat) gave DFT its first guesses, and found no other low minimum by pushing the atoms around this pair, leaving aside any in which it goes back. Also relaxed: Cr–Ti (2.89 Å), 0.12 eV higher. Further pairs were relaxed only with that potential, which puts Al–Cr (2.73 Å), Al–Cr (2.70 Å) and Al–Ti (4.47 Å) higher, though it can misrank them.", "The remaining notes are on the crystal's structure and ground state.", "A non-collinear magnetic order, of which none was calculated, is likely to be lower.", "In its magnetic order, a distortion shifts atoms by up to 0.01 Å, which is averaged out in the structure that is given."]}, "run_times": {"this_property": ["Choice of a supercell: 2 s on 16 vCPUs (Intel Xeon).", "The learned potential PET-OMat, relaxations of a supercell with an antisite pair (192 atoms, 5 defect positions): 43 s on 16 vCPUs (AMD EPYC).", "r²SCAN relaxation in a fixed cell, 3 runs (192 atoms, 12 k-points, spin-polarised): from 17 min (4 steps) to 27 min (5 steps) on 16 vCPUs (Intel Xeon), summing to 67 min.", "r²SCAN single point, 8 runs (spin-polarised): from 29 s (48 atoms, 48 k-points) to 23 min (192 atoms, 12 k-points) on 16 vCPUs, summing to 64 min.", "r²SCAN single point, 2 runs (192 atoms, 90 k-points, spin-polarised): 42 to 59 min each on 32 vCPUs (Intel Xeon).", "Together these used 89 vCPU-hours.", "Its runs, timed or not, include those on the perfect crystal."]}}